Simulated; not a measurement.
{"formula": "Ca3Cr2Si4O14", "space_group": "C2/c", "property": "refractive index and optical absorption", "method": {"name": "r²SCAN+U by independent particles, moved to HSE06's gap, without excitons, local fields, phonons or spin–orbit coupling", "program": "dft", "known_error": "We have no test on magnets, and in our tests on 54 other crystals with direct gaps over 1.2 eV, it missed the refractive index measured below the gap by 3% on average."}, "notes": ["In a magnet one shift for all transitions is crude, and those within an ion's own shell, which colour many such crystals, are missing.", "The onsets share the error of HSE06's gap. In our tests on 44 magnetic insulators of 3d metals, HSE06 missed the measured gap, mostly an edge of absorption, by 0.7 eV on average, and was usually too wide.", "Coordinates of k are in the reciprocal axes of the conventional cell.", "The remaining notes are on the crystal's structure and ground state.", "In our tests on oxides, the gap in r²SCAN with a U missed measured ones by 0.5 eV on average, and was about as often too wide as too narrow.", "r²SCAN+U can choose the wrong magnetic order, or give one to a crystal that really has none."], "structure": {"cell": {"a": 16.971, "b": 7.579, "c": 10.002, "beta": 124.21}, "sites": [["Ca", "4e", 0, 0.3356, 0.25], ["Ca", "8f", 0.2015, 0.0309, 0.4628], ["Cr", "4a", 0, 0, 0], ["Cr", "4e", 0, 0.7953, 0.25], ["Si", "8f", 0.1278, 0.3357, 0.6526], ["Si", "8f", 0.1718, 0.2934, 0.149], ["O", "8f", 0.0574, 0.4064, 0.6984], ["O", "8f", 0.0718, 0.0285, 0.7285], ["O", "8f", 0.0856, 0.1959, 0.5049], ["O", "8f", 0.0915, 0.1732, -0.0003], ["O", "8f", 0.1638, 0.4989, 0.0882], ["O", "8f", 0.1805, 0.288, 0.3161], ["O", "8f", 0.2278, 0.2755, 0.8259]], "relaxed_in": "r²SCAN+U (U = 1 eV on Cr)", "starting_structure": "a calculated one from the Materials Project"}, "values": {"refractive_index_at_long_wavelengths": 1.75, "electronic_permittivity": 3.05, "refractive_index_at_589_nm": 1.77, "refractive_index_at_589_nm_by_polarisation": {"at 17° from a": 1.75, "along b": 1.76, "at 17° from c": 1.79}, "birefringence_at_long_wavelengths": 0.039, "birefringence_at_589_nm": 0.043, "abbe_number": 53, "onset_of_direct_absorption_at_1_per_μm_eV": 5.53, "onset_above_band_gap_eV": 1.2, "onset_of_direct_absorption_at_10_per_μm_eV": 5.95, "direct_absorption_at_589_nm_per_μm": 0, "efficiency_of_an_ideal_solar_cell_0.5_μm_thick_by_direct_absorption_percent": 0.0}, "ground_state": {"method": "r²SCAN+U", "program": "dft", "energy_above_hull_meV_per_atom": 57, "magnetic_order": "ferrimagnetic"}, "notes_on_the_results": {"notes": ["Every transition is moved up by 1.52 eV, which makes the least direct gap 4.33 eV, as in HSE06. That is also its band gap.", "The transition across r²SCAN+U's least direct gap, at the zone-boundary point k = (0.5, 0.5, 0), is forbidden or nearly so: its Kane energy 2|p|²/m is under 0.01 eV. The first transition at that point whose mean Kane energy is 1 eV or more lies 2.86 eV higher.", "Direct absorption that is under 1 per μm, but can still matter in a thick piece, begins at the least direct gap of 4.33 eV.", "Some polarisation reaches 1 per μm at 5.19 eV, and each has done so by 5.55 eV. But they don't all reach it at once until 5.74 eV.", "Up to 11 eV, the mean ε₂, smoothed by 0.1 eV, has peaks of 0.47 at 5.9 eV, 0.49 at 6.3 eV, 2.8 at 7.4 eV and 2.6 at 9.3 eV.", "The remaining notes are on the crystal's structure and ground state.", "Its opposed Cr moments are equal, as in an antiferromagnet, and it counts as ferrimagnetic only because no symmetry relates their sites."]}, "run_times": {"this_property": ["HSE06 single point with band energies (46 atoms, 16 k-points, bands at 3 k-points, spin-polarised): 72 s on 32 vCPUs (AMD EPYC).", "r²SCAN+U single point with independent-particle optics (46 atoms, 128 k-points, 330 bands, k·p interpolation between the k-points, spin-polarised): 4.0 min on 16 vCPUs (AMD EPYC).", "r²SCAN+U single point with independent-particle optics (46 atoms, 128 k-points, 1 k-point for the optics, 118 empty bands, spin-polarised): 3.2 min on 16 vCPUs (Intel Xeon).", "Together these used 2.6 vCPU-hours."]}}